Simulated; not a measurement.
{"material": "Fm-3m SrO(100) on Pnma GeSe(001)", "family": "junctions of semiconductors and insulators", "design": {"substrate": "GeSe", "film": "SrO", "fit": 1}, "method": "One abrupt interface between two stoichiometric slabs in vacuum, at 0 K, with the film strained to the substrate. Indices are on the axes of each space group's standard setting. Each crystal was relaxed beforehand in r²SCAN+rVV10 in VASP. The learned potential PET-MAD ranked its faces and endings, and with D3 chose the arrangement, and but for magnetic metals and some other magnets set the film's thinning and inner displacements and each slab's far face, which DFT holds as they are. r²SCAN+rVV10 in our DFT code (PAW, 480 eV, dipole correction) relaxed up to 6 Å on each side of the interface, and the same atoms of each slab alone, for up to three pairs of endings. The values are those of the pair with the highest work of separation less the cost of its two cuts, which is the potential's less what the bare slabs gain in DFT. Band edges are those of the unstrained bulk crystals in HSE06, plus any spin–orbit shift from r²SCAN in VASP, lined up by the atoms' potentials in each slab's middle, and followed to the interface along any field there.", "check_against_measurements": {"summary": "The valence offsets were compared with published measurements on 103 pairs, whatever face was measured, and the conduction offsets on 40, many of them derived from measured gaps. They were 0.91 and 0.93 eV off (root mean square). Half of the valence offsets were within 0.38 eV, but 19 missed by over 1 eV, and the worst by 3.9 eV. Sorted afterwards, those with a face that is said to be made neutral by a partly filled plane, or with a warning of a field, did no better than predicting no change, and those with a gap of over 6 eV were about 1.2 eV off. The work and the dipole are unchecked. About a fifth of the library was added after this comparison: most of its magnets, ordered alloys and semimetals, every crystal of over 24 atoms, and those with Pr, Nd or a noble gas.", "properties": {"valence offset": {"bar": "missed, with a mean error in a change of 0.92 eV, against a bar of 0.35 and 1.76 for predicting no change", "least_change_taken_as_resolved": "0.95 eV"}, "conduction offset": {"bar": "missed, with a mean error in a change of 0.70 eV, against a bar of 0.35 and 1.42 for predicting no change", "least_change_taken_as_resolved": "0.95 eV"}}}, "known_limit": "Our DFT code often warns that a k-mesh, which is shifted off Γ, lacks the crystal's symmetry. For 107 bulk crystals with that warning, the HSE06 gaps were within 0.1 eV of VASP's. Its effect on the slabs is untested.", "warnings": ["Nothing tests how far the two crystals would react in time, or whether this interface could be grown. Other faces, endings or oxygen contents can give very different values."], "caution": "Some of these results are doubtful; see the notes after them.", "substrate": {"formula": "GeSe", "space_group": "Pnma", "lattice_lengths_A": [10.904, 3.785, 4.571], "face": "(001)", "cells_in_the_ending": 1, "outer_planes_before_relaxing": "Ge, Se₂ at 1.8 Å, Ge at 2.3 Å", "on_the_relaxed_bare_face": "each element's outermost atom lies at a depth of 0.0 Å for Ge and 1.2 Å for Se", "hse06_gap_eV": 1.33, "r2scan_rvv10_gap_without_spin_orbit_coupling_eV": 1.04, "spin_orbit_coupling_included": true, "bare_ionisation_energy_eV": 4.86, "bare_electron_affinity_eV": 3.53}, "film": {"formula": "SrO", "space_group": "Fm-3m", "lattice_lengths_A": [5.149, 5.149, 5.149], "face": "(100)", "cells_in_the_ending": 1, "outer_planes_before_relaxing": "SrO, SrO at 2.6 Å", "on_the_relaxed_bare_face": "each element's outermost atom lies at a depth of 0.0 Å for Sr and 0.1 Å for O", "note": "The lattice lengths are the unstrained crystal's, and the bare levels the strained film's.", "hse06_gap_eV": 4.77, "r2scan_rvv10_gap_without_spin_orbit_coupling_eV": 3.75, "spin_orbit_coupling_included": true, "bare_ionisation_energy_eV": 4.98, "bare_electron_affinity_eV": 0.21}, "fit": "3 cells of SrO(100) on 1 of GeSe(001), with [011] along [010], in 41.3 Å² and 82 atoms; the film is strained by +4.0% and −0.2% in the plane and −0.8% along its normal", "values": {"valence_offset_eV": -2.44, "conduction_offset_eV": 1.0, "work_of_separation_J_per_m2": 0.79, "shortest_distance_across_A": 1.87, "interface_dipole_eV": -2.32, "alignment": "straddling (type I), with the lower conduction edge in GeSe and the higher valence edge in GeSe"}, "standard_errors": {}, "definitions": {"valence_offset_eV": "The film's valence edge less the substrate's.", "conduction_offset_eV": "The film's conduction edge less the substrate's.", "work_of_separation_J_per_m2": "The energy to part the interface into two relaxed slabs, with the film still strained.", "shortest_distance_across_A": "The shortest distance between an atom of the substrate and one of the film.", "interface_dipole_eV": "How far joining raises the film's levels against the substrate's, from where a common vacuum level puts them."}, "search": ["the learned potential PET-MAD, with D3's dispersion, relaxed 32 placings, and has a work of separation of 0.81 J/m² for this one", "GeSe ends, before relaxing and in one cell of its face, in Ge, Se₂ at 1.8 Å, Ge at 2.3 Å", "SrO ends, before relaxing and in one cell of its face, in SrO, SrO at 2.6 Å"], "other_endings": [], "bonding": "shortest distance across 1.87 Å (O–Ge, the film's atom first); contacts within 1.17 times their covalent radii and 0.7 Å of both atoms' shortest: O–Ge 2.4 per nm² at 1.87 Å, Sr–Se 7.3 per nm² at 3.05–3.29 Å", "structure": {"cell_A": [[3.785, 0.0, 0.0], [0.0, 10.904, 0.0], [0.0, 0.0, 56.0]], "symbols": "Ge Se Se Ge Ge Se Se Ge Ge Se Se Ge Ge Se Se Ge Ge Se Se Ge Ge Se Se Ge Ge Se Se Ge Ge Se Se Ge Ge Se Se Ge Ge Se Se Ge Sr O Sr O Sr O Sr O Sr O Sr O Sr O Sr O Sr O Sr O Sr O Sr O Sr O Sr O Sr O Sr O Sr O Sr O Sr O Sr O Sr O", "substrate_atoms": 40, "positions_from_the_learned_potential_A": [[2.84, 0.51, 7.59], [0.95, 1.53, 8.95], [2.84, 9.2, 8.87], [0.94, 4.1, 9.41], [0.94, 9.58, 10.55], [2.84, 3.81, 11.08], [0.95, 7.09, 11.16], [2.84, 1.29, 11.73], [2.84, 6.82, 12.86], [0.95, 1.61, 13.42], [2.84, 9.29, 13.52], [0.95, 4.11, 14.0], [0.95, 9.56, 15.22], [2.84, 3.84, 15.7], [0.95, 7.06, 15.81], [2.84, 1.34, 16.29], [2.84, 6.8, 17.51], [0.95, 1.61, 17.99], [2.84, 9.29, 18.09], [0.95, 4.11, 18.57], [0.95, 9.56, 19.8], [2.84, 3.84, 20.27], [0.95, 7.06, 20.38], [2.84, 1.34, 20.86], [2.84, 6.8, 22.08], [0.95, 1.61, 22.56], [2.84, 9.29, 22.66], [0.95, 4.11, 23.14], [0.95, 9.56, 24.37], [2.84, 3.84, 24.85], [0.97, 7.07, 25.01], [2.79, 1.34, 25.39], [2.86, 6.86, 26.71], [0.88, 1.69, 27.09], [2.85, 9.42, 27.09], [0.36, 3.89, 29.3], [0.95, 10.43, 28.47], [2.25, 2.61, 30.32], [2.16, 7.36, 30.21], [0.28, 5.99, 31.07], [2.16, 8.05, 48.41], [0.26, 6.23, 48.35], [0.27, 6.24, 45.9], [2.15, 8.05, 45.9], [2.16, 8.05, 43.34], [0.26, 6.23, 43.34], [0.26, 6.23, 40.79], [2.16, 8.05, 40.79], [2.16, 8.05, 38.23], [0.26, 6.23, 38.23], [0.27, 6.23, 35.65], [2.16, 8.01, 35.63], [2.16, 8.27, 33.12], [0.27, 6.26, 32.93], [2.16, 4.42, 48.41], [0.26, 2.59, 48.35], [0.27, 2.6, 45.9], [2.15, 4.42, 45.9], [2.16, 4.42, 43.34], [0.26, 2.6, 43.34], [0.26, 2.6, 40.79], [2.16, 4.42, 40.79], [2.16, 4.42, 38.23], [0.26, 2.6, 38.23], [0.26, 2.57, 35.72], [2.16, 4.47, 35.64], [2.18, 4.17, 33.1], [0.28, 2.59, 33.36], [2.16, 0.78, 48.41], [0.26, 9.86, 48.35], [0.27, 9.87, 45.9], [2.15, 0.78, 45.9], [2.16, 0.78, 43.34], [0.26, 9.87, 43.34], [0.26, 9.87, 40.79], [2.16, 0.78, 40.79], [2.16, 0.78, 38.23], [0.26, 9.87, 38.23], [0.26, 9.91, 35.7], [2.15, 0.77, 35.7], [2.14, 0.81, 33.06], [0.26, 9.9, 33.26]], "relaxed_positions_A": [[2.84, 0.51, 7.59], [0.95, 1.53, 8.95], [2.84, 9.2, 8.87], [0.94, 4.1, 9.41], [0.94, 9.58, 10.55], [2.84, 3.81, 11.08], [0.95, 7.09, 11.16], [2.84, 1.29, 11.73], [2.84, 6.82, 12.86], [0.95, 1.61, 13.42], [2.84, 9.29, 13.52], [0.95, 4.11, 14.0], [0.95, 9.56, 15.22], [2.84, 3.84, 15.7], [0.95, 7.06, 15.81], [2.84, 1.34, 16.29], [2.84, 6.8, 17.51], [0.95, 1.61, 17.99], [2.84, 9.29, 18.09], [0.95, 4.11, 18.57], [0.95, 9.56, 19.8], [2.84, 3.84, 20.27], [0.95, 7.06, 20.38], [2.84, 1.34, 20.86], [2.84, 6.8, 22.08], [0.95, 1.61, 22.56], [2.84, 9.29, 22.66], [0.95, 4.11, 23.14], [0.95, 9.56, 24.37], [2.84, 3.84, 24.85], [0.95, 7.06, 24.99], [2.79, 1.33, 25.39], [2.84, 6.85, 26.71], [0.88, 1.71, 27.09], [2.83, 9.44, 27.06], [0.39, 3.9, 29.29], [0.93, 10.43, 28.47], [2.29, 2.59, 30.3], [2.18, 7.36, 30.2], [0.3, 5.98, 31.07], [2.17, 8.05, 48.4], [0.28, 6.22, 48.34], [0.28, 6.23, 45.88], [2.17, 8.05, 45.88], [2.17, 8.05, 43.33], [0.28, 6.23, 43.33], [0.28, 6.23, 40.77], [2.17, 8.05, 40.77], [2.17, 8.05, 38.22], [0.28, 6.23, 38.22], [0.28, 6.22, 35.63], [2.17, 8.0, 35.62], [2.17, 8.27, 33.11], [0.28, 6.27, 32.91], [2.17, 4.41, 48.4], [0.28, 2.59, 48.34], [0.28, 2.6, 45.88], [2.17, 4.41, 45.88], [2.17, 4.41, 43.33], [0.28, 2.6, 43.33], [0.28, 2.6, 40.77], [2.17, 4.41, 40.77], [2.17, 4.41, 38.22], [0.28, 2.6, 38.22], [0.28, 2.57, 35.72], [2.17, 4.46, 35.62], [2.19, 4.15, 33.08], [0.3, 2.58, 33.36], [2.17, 0.78, 48.4], [0.28, 9.86, 48.34], [0.28, 9.87, 45.88], [2.17, 0.78, 45.88], [2.17, 0.78, 43.33], [0.28, 9.87, 43.33], [0.28, 9.87, 40.77], [2.17, 0.78, 40.77], [2.17, 0.78, 38.22], [0.28, 9.87, 38.22], [0.28, 9.9, 35.69], [2.17, 0.77, 35.69], [2.16, 0.8, 33.05], [0.28, 9.9, 33.27]], "largest_force_eV_per_A": 0.027}, "notes_on_the_results": {"warnings": ["The joined cell has rearranged, moving an atom of Ge in GeSe by 1.7 Å, and another search could end elsewhere.", "The calculated cell of GeSe differs in shape from its measured one by over 5%, so the fit and the strains may not be the real crystal's."]}, "run_times": ["structure search with the learned potential PET-MAD and D3 (82 atoms): 119 s on 16 vCPUs (Intel Xeon).", "r²SCAN+rVV10 potentials and edges of a bulk crystal in our DFT code, 2 runs (2 to 8 atoms): 6 to 7 s each on 16 vCPUs (AMD EPYC, Intel Xeon).", "HSE06 band edges of a bulk crystal in our DFT code, 2 runs (2 to 8 atoms): 6 to 10 s each on 16 vCPUs (AMD EPYC, Intel Xeon).", "r²SCAN+rVV10 relaxation of a slab in our DFT code, 3 runs (40 to 82 atoms): 44 to 236 s each on 16 vCPUs (Intel Xeon).", "r²SCAN+rVV10 single point of a slab in our DFT code, 3 runs (40 to 82 atoms): 18 to 185 s each on 16 vCPUs (AMD EPYC)."]}